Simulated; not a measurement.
{"property": "core-level binding energies and their shifts (XPS)", "surface": "bare TiN(100)", "species": "SiMe2Cl2 (dichlorodimethylsilane), after a reaction on the surface. It is split into C2H6ClSi (bonded to the surface's Ti) and Cl (bonded to the surface's Ti). Within the adsorbate 1 Si–Cl bond opened.", "structure_from": "r²SCAN+rVV10 in our DFT code relaxed it, after a search with a learned potential. That search was for the whole adsorbate and met this product on the way, so other products may lie lower, and the barrier to it wasn't calculated. In that functional it lies at -1.78 eV from the clean slab and the free adsorbate.", "series": ["Core levels of the products of the adsorption of the methylchlorosilanes on bare TiN(100), changing the number of Cl", "Core levels of the products of the adsorption of SiMe2Cl2 on the metals, nitrides and oxides that meet in selective deposition, changing the surface"], "slab": "The slab was cut from the bulk crystal, with 4 atomic layers. The lowest 2 are held at the bulk's places. Here its cell has 52 Ti, 52 N, Si, 2 C, 6 H and 2 Cl in all, on 1.16 nm², which makes 0.86 of the added species per nm².", "definition": "A binding energy is the energy that takes one electron out of that atom's core shell, with the other electrons relaxed and the nuclei held, as in the main line of an X-ray photoelectron spectrum (XPS). It counts from the Fermi level. For a shift from a gas, the clean face's work function is added. A shift is this line less the other, so that a positive one is a higher binding energy. Its initial-state part is the change in the depth of the shell's Kohn–Sham level without a hole, and its final-state part is the rest, which is negative where the hole is better screened. Satellites, multiplets and vibrations are left out.", "method": "Plane-wave PAW DFT in VASP 6.6.1, in r²SCAN, RPBE and PBEsol, all on that one structure, with a cutoff of 450 eV, real-space projectors, Gaussian smearing of 0.15 eV, a Γ-centred 3×3 mesh, and the Coulomb kernel cut off across the vacuum. The PAW files are Ti_sv, N_GW, Si_GW, C, H and Cl_GW. Each energy is the difference of two self-consistent total energies, with and without the hole (ΔSCF). The hole is spherical and has no spin, and the rest of the core is frozen. The runs have no spin. The electron goes to the Fermi level. Our own classical correction, for a charge and its mirror image with the calculated dipole, takes out the repulsion of the hole's periodic images. Charges are Bader's, from critic2, and count the hole's own. They're only a rough guide to a shift, since a hole makes its atom's basin swell, and the border between two atoms of one element moves easily. So a species' gain of Bader electrons overstates what the hole draws from the slab, most of all where its atom is bonded to the surface. A bond here is a distance within about 0.4 Å of the sum of two covalent radii. For H that is 0.3 Å, so a line's fragment may be named without an H that bridges to the surface.", "scale": "The calculation gives only differences, so each functional is made to match one measured line of each element, which no shift depends on: Si 2p3/2 at 107.1 eV in SiH4 gas (our estimate from the 107.3 eV that Ozaki et al., 2016 give for Si 2p, which we take for the doublet's centre); Cl 2p3/2 at 207.39 eV in HCl gas (as given by Beach, 1985); C 1s at 290.84 eV in CH4 gas (as given by Wang and Chong, 2025); Ti 2p3/2 at 453.8 eV from the Fermi level in titanium (as given by the X-Ray Data Booklet); N 1s at 405.52 eV in NH3 gas (as given by Jana and Herbert, 2023).", "known_errors": "Our lab check was on faces of metals, clean and with atoms or small molecules. r²SCAN missed 19 measured shifts of the substrate's own top atoms by 0.07 eV on average, or 20% of their mean size (RPBE by 0.06 eV and PBEsol by 0.06 eV), and by 0.1 at most, and had the right sign in 15 of the 15 of 0.2 eV or more. It missed 34 binding energies by 0.20 eV on average, or 0.05% (RPBE by 0.26 eV and PBEsol by 0.27 eV), and by 0.7 at most. In a change of those from one species or surface to another it missed by 0.29 eV, or 23% of the changes' mean size. That met our own marks. It had no case like this one, with such a species on this sort of substrate, so these values' errors may be larger. The scale of Ti is set in a metallic crystal, and carries over to other materials less well. On such scales r²SCAN's binding energies of gases were off from measurements by -0.1 to +0.1 eV for Sn, -1.2 to -0.3 eV for Ti, -1.1 to -0.3 eV for Cr, +0.3 to +0.4 eV for Fe and +0.2 to +0.9 eV for Co (at most 0.3%), and no other element was tested. A distance between such a line and another element's has that error too, and shifts between like compounds should be surer. On the molecules by which we chose the PAW files, r²SCAN's shifts differed on average from those of all-electron PySCF, whose whole core relaxes, by 0.18 eV for Si (7%; 6 molecules; 0.11 eV in the final-state part alone), 0.09 eV for Cl (3%; 7 molecules; 0.03 eV in the final-state part alone), 0.05 eV for C (1%; 10 molecules; 0.03 eV in the final-state part alone), 0.09 eV for Ti (3%; 3 molecules; 0.10 eV in the final-state part alone) and 0.04 eV for N (1%; 8 molecules; 0.02 eV in the final-state part alone). In tests on Al, Cu or Ru, a line moved by 0.02 eV on average and 0.07 at most with the holes twice as far apart, at the same coverage (6 holes, in PBEsol); by 0.01 eV on average and 0.02 at most with a finer k-mesh (6 holes, in PBEsol); by 0.04 eV on average and 0.14 at most with a cutoff of 600 eV and exact projectors (6 holes, in r²SCAN). At the top of a tall species the holes' distance moved one by 0.11 eV. No thicker slab of a metal was tested. No shift of a surface species from a free molecule was checked against measurements, and such a one also has the error of the face's vacuum level. The lines are for this coverage, and include the field of the species in the other cells. In three PBEsol tests outside metals, a quarter of the coverage moved a line by 0.14 to 0.37 eV, or 14 to 27% of the species' change to the vacuum level. A line also depends on its structure: bonds 0.02 Å shorter moved one molecule's Hf 4f by 0.22 eV.", "substrate": {"about": "Its own lines are of a hole in a supercell of 128 atoms of the bulk crystal, at the slab's calculated lattice. The scales' crystals have lattices of their own, so even a pure metal's line can differ a little from the one that sets its scale.", "binding_energy_eV": {"Ti 2p3/2": {"r²SCAN": 454.73, "RPBE": 454.75, "PBEsol": 454.76}, "N 1s": {"r²SCAN": 397.22, "RPBE": 397.22, "PBEsol": 397.43}}, "clean_face's_work_function_eV": {"r²SCAN": 2.71, "RPBE": 2.63, "PBEsol": 2.91}, "work_function_with_the_species_in_r²SCAN_eV": 3.94}, "lines": [{"line": "Si 2p3/2", "atom": "Si1", "which_is": "Si in C2H6ClSi, bonded to 2 C and Cl, and to Ti of the surface", "atoms_like_it_with_itself": 1, "bond_lengths_ang": {"C": [1.88, 1.88], "Cl": [2.26], "surface Ti": [2.62]}, "height_over_the_clean_face's_outermost_heavy_atom_ang": 2.5, "binding_energy_eV": {"r²SCAN": 100.17, "RPBE": 100.13, "PBEsol": 100.15}, "shifts": [{"from": "free SiMe2Cl2's Si bonded to 2 C and 2 Cl", "eV": {"r²SCAN": -5.19, "RPBE": -5.14, "PBEsol": -4.92}, "initial-state_part_in_r²SCAN_eV": -2.74, "final-state_part_in_r²SCAN_eV": -2.45}], "in_r²SCAN": {"bader_charge_without_and_with_the_hole_e": [1.65, 1.05], "species'_gain_of_bader_electrons_with_the_hole": 0.69, "correction_for_the_hole's_images_already_included_eV": -0.05}}, {"line": "Cl 2p3/2", "atom": "Cl2", "which_is": "Cl, bonded to Ti of the surface", "atoms_like_it_with_itself": 1, "bond_lengths_ang": {"surface Ti": [2.36]}, "height_over_the_clean_face's_outermost_heavy_atom_ang": 2.4, "binding_energy_eV": {"r²SCAN": 198.07, "RPBE": 198.04, "PBEsol": 198.03}, "shifts": [{"from": "free SiMe2Cl2's Cl bonded to Si", "eV": {"r²SCAN": -5.04, "RPBE": -5.07, "PBEsol": -4.88}, "initial-state_part_in_r²SCAN_eV": -2.52, "final-state_part_in_r²SCAN_eV": -2.52}], "in_r²SCAN": {"bader_charge_without_and_with_the_hole_e": [-0.7, -0.02], "species'_gain_of_bader_electrons_with_the_hole": 0.42, "correction_for_the_hole's_images_already_included_eV": -0.05}}, {"line": "C 1s", "atom": "C3", "which_is": "C in C2H6ClSi, bonded to 3 H and Si", "atoms_like_it_with_itself": 2, "bond_lengths_ang": {"H": [1.09, 1.09, 1.09], "Si": [1.88]}, "height_over_the_clean_face's_outermost_heavy_atom_ang": 3.7, "doubt": "With a hole in every cell the work function is under 2 eV, so the species probably draws too many electrons. In one such test, putting the holes twice as far apart cut those by 30%, and the line by 0.11 eV.", "binding_energy_eV": {"r²SCAN": 284.37, "RPBE": 284.35, "PBEsol": 284.27}, "shifts": [{"from": "free SiMe2Cl2's C bonded to 3 H and Si", "eV": {"r²SCAN": -3.45, "RPBE": -3.5, "PBEsol": -3.39}, "initial-state_part_in_r²SCAN_eV": -1.66, "final-state_part_in_r²SCAN_eV": -1.79}], "in_r²SCAN": {"bader_charge_without_and_with_the_hole_e": [-0.7, -1.39], "species'_gain_of_bader_electrons_with_the_hole": 0.48, "range_of_the_like_atoms'_initial-state_shifts_from_this_one_eV": [0.0, 0.06], "correction_for_the_hole's_images_already_included_eV": -0.16}}, {"line": "Cl 2p3/2", "atom": "Cl4", "which_is": "Cl in C2H6ClSi, bonded to Si, and to Ti of the surface", "atoms_like_it_with_itself": 1, "bond_lengths_ang": {"Si": [2.26], "surface Ti": [2.59]}, "height_over_the_clean_face's_outermost_heavy_atom_ang": 2.5, "binding_energy_eV": {"r²SCAN": 199.58, "RPBE": 199.51, "PBEsol": 199.46}, "shifts": [{"from": "free SiMe2Cl2's Cl bonded to Si", "eV": {"r²SCAN": -3.53, "RPBE": -3.6, "PBEsol": -3.44}, "initial-state_part_in_r²SCAN_eV": -1.21, "final-state_part_in_r²SCAN_eV": -2.32}], "in_r²SCAN": {"bader_charge_without_and_with_the_hole_e": [-0.76, -0.07], "species'_gain_of_bader_electrons_with_the_hole": 0.44, "correction_for_the_hole's_images_already_included_eV": -0.07}}, {"line": "Ti 2p3/2", "atom": "Ti5", "which_is": "surface Ti bonded to 5 N, and to Si of the species", "atoms_like_it_with_itself": 1, "bond_lengths_ang": {"N": [2.11, 2.12, 2.13, 2.14, 2.14], "species Si": [2.62]}, "height_over_the_clean_face's_outermost_heavy_atom_ang": 0.0, "binding_energy_eV": {"r²SCAN": 454.79, "RPBE": 454.74, "PBEsol": 454.71}, "shifts": [{"from": "the substrate's own line", "eV": {"r²SCAN": 0.06, "RPBE": -0.01, "PBEsol": -0.05}, "initial-state_part_in_r²SCAN_eV": -0.02, "final-state_part_in_r²SCAN_eV": 0.08}], "in_r²SCAN": {"bader_charge_without_and_with_the_hole_e": [1.79, 1.41], "correction_for_the_hole's_images_already_included_eV": 0.0}}, {"line": "Ti 2p3/2", "atom": "Ti6", "which_is": "surface Ti bonded to 5 N, and to Cl of the species", "atoms_like_it_with_itself": 2, "bond_lengths_ang": {"N": [2.08, 2.12, 2.12, 2.13, 2.13], "species Cl": [2.59]}, "height_over_the_clean_face's_outermost_heavy_atom_ang": -0.1, "binding_energy_eV": {"r²SCAN": 454.96, "RPBE": 454.95, "PBEsol": 454.95}, "shifts": [{"from": "the substrate's own line", "eV": {"r²SCAN": 0.24, "RPBE": 0.2, "PBEsol": 0.19}, "initial-state_part_in_r²SCAN_eV": 0.35, "final-state_part_in_r²SCAN_eV": -0.11}], "in_r²SCAN": {"bader_charge_without_and_with_the_hole_e": [1.87, 1.49], "range_of_the_like_atoms'_initial-state_shifts_from_this_one_eV": [0.0, 0.28], "correction_for_the_hole's_images_already_included_eV": 0.0}}], "agreement_of_the_functionals": {"shifts_whose_sign_they_agree_on": 5, "shifts_whose_sign_they_disagree_on": 0, "other_shifts_within_0.1_eV_of_zero_in_one_or_more": 1, "their_mean_span": "0.15 eV, or 5% of the shifts' mean size"}, "clean_face's_top_atoms'_binding_energies_in_r²SCAN_eV": ["Ti bonded to 5 N, 0.2 Å deep: 454.80", "Ti bonded to 6 N, 2.2 Å deep: 454.55"], "structure": {"about": "In Å, with z along the outward normal. The atoms with lines are numbered, and the rest of the species and the slab's nearest atoms follow.", "cell_ang": [[10.77, 0.0, 0.0], [0.0, 10.77, 0.0], [0.0, 0.0, 22.0]], "atoms": ["Si1 0.00 0.00 0.00", "Cl2 3.01 -1.97 -0.12", "C3 1.08 1.05 1.13", "Cl4 -1.86 1.28 -0.02", "Ti5 0.45 -0.24 -2.57", "Ti6 -2.05 1.42 -2.60", "H 0.62 1.21 2.11", "H 2.03 0.53 1.27", "H 1.28 2.03 0.69", "C -0.64 -1.48 0.97", "H 0.18 -2.19 1.09", "H -1.45 -1.98 0.44", "H -1.01 -1.20 1.96", "N -2.04 1.42 -4.68", "N 2.52 0.19 -2.59", "N -4.12 1.00 -2.57", "N -2.46 3.50 -2.57", "N 0.85 -2.32 -2.59", "N 0.44 -0.24 -4.70", "N -1.64 -0.67 -2.61", "N 0.04 1.85 -2.61", "Ti 2.93 -1.90 -2.47", "Ti -4.09 1.00 -4.71", "Ti -1.60 -0.64 -4.71", "Ti 0.02 1.81 -4.70", "Ti -2.45 3.47 -4.70", "Ti 2.50 0.15 -4.71", "Ti -4.53 3.07 -2.70", "Ti 0.88 -2.29 -4.71", "Ti 2.11 2.25 -2.70", "Ti -0.38 3.91 -2.70", "Ti -3.70 -1.07 -2.71", "Ti -1.22 -2.73 -2.70", "N 3.35 -3.99 -2.61", "N -5.76 -1.48 -2.61"]}, "run_times": ["the ground state of a slab in VASP, in PBEsol and then RPBE and then r²SCAN (115 atoms): 3,592 s on 16 vCPUs (AMD EPYC).", "a core hole of a slab in VASP, in PBEsol and then RPBE and then r²SCAN, 6 runs (115 atoms): 2,104 to 6,348 s each on 16 vCPUs (AMD EPYC, Intel Xeon)."]}